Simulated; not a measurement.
{"formula": "Na2MnFeF7", "space_group": "Imma", "property": "refractive index and optical absorption", "method": {"name": "r²SCAN+U by independent particles, moved to HSE06's gap, without excitons, local fields, phonons or spin–orbit coupling", "program": "dft", "known_error": "We have no test on magnets, and in our tests on 54 other crystals with direct gaps over 1.2 eV, it missed the refractive index measured below the gap by 3% on average."}, "notes": ["In a magnet one shift for all transitions is crude, and those within an ion's own shell, which colour many such crystals, are missing.", "The onsets share the error of HSE06's gap. In our tests on 44 magnetic insulators of 3d metals, HSE06 missed the measured gap, mostly an edge of absorption, by 0.7 eV on average, and was usually too wide.", "Coordinates of k are in the reciprocal axes of the conventional cell.", "The remaining notes are on the crystal's structure and ground state.", "In our tests on five chlorides and bromides, the gap in r²SCAN with a U was up to 1.5 eV too narrow. We have tested no fluoride, whose gap may be several eV too narrow.", "r²SCAN+U can choose the wrong magnetic order, or give one to a crystal that really has none."], "caution": "Some of these results are doubtful; see the notes after them.", "structure": {"cell": {"a": 7.35, "b": 10.548, "c": 7.552}, "sites": [["Na", "4a", 0, 0, 0], ["Na", "4c", 0.25, 0.25, 0.25], ["Mn", "4d", 0.25, 0.25, 0.75], ["Fe", "4b", 0, 0, 0.5], ["F", "4e", 0, 0.25, 0.8713], ["F", "8h", 0, 0.0866, 0.268], ["F", "16j", 0.1952, 0.115, 0.5584]], "relaxed_in": "r²SCAN+U (U = 1.7 eV on Mn and 2.5 eV on Fe)", "starting_structure": "a calculated one from the Materials Project"}, "values": {"refractive_index_at_long_wavelengths": 1.53, "electronic_permittivity": 2.34, "refractive_index_at_589_nm": 1.67, "refractive_index_at_589_nm_by_polarisation": {"along a": 1.69, "along b": 1.73, "along c": 1.6}, "birefringence_at_long_wavelengths": 0.062, "birefringence_at_589_nm": 0.133, "abbe_number": null, "onset_of_direct_absorption_at_1_per_μm_eV": 2.09, "onset_above_band_gap_eV": 0.02, "onset_of_direct_absorption_at_10_per_μm_eV": 2.64, "direct_absorption_at_589_nm_per_μm": 1.4, "efficiency_of_an_ideal_solar_cell_0.5_μm_thick_by_direct_absorption_percent": 18.7}, "ground_state": {"method": "r²SCAN+U", "program": "dft", "energy_above_hull_meV_per_atom": 24, "magnetic_order": "ferrimagnetic"}, "notes_on_the_results": {"notes": ["Every transition is moved up by 1.00 eV, which makes the least direct gap 2.06 eV, as in HSE06. That is also its band gap.", "The transition across r²SCAN+U's least direct gap, at the zone-boundary point k = (0, 1, 0), is weak: its Kane energy 2|p|²/m is 0.02 eV, as a mean over polarisations (0.07 along a, 0.00 along b and 0.00 along c). That is summed over the 2 transitions within about 0.03 eV of the lowest. No transition at that point up to 3.0 eV higher has a mean Kane energy of 1 eV.", "Some polarisation reaches 1 per μm at 2.06 eV, and at 2.28 eV all of them do, a spread of 0.22 eV. By axis, it is first reached at 2.06 eV along a, 2.24 eV along b and 2.28 eV along c. In between, the strongest absorption falls back to 1.5 per μm, at 2.25 eV.", "Up to 9 eV, the mean ε₂, smoothed by 0.1 eV, has 5 peaks, of which the lowest in energy and the most prominent are 1.0 at 2.7 eV, 1.1 at 3.9 eV, 0.79 at 6.5 eV and 1.1 at 7.5 eV.", "Light of 589 nm lies above the direct gap, so the index there is the real part of a complex one, which we haven't tested and which can change fast with the wavelength. The mean index rises by 0.1806 from 656 to 486 nm, for an Abbe number of 3.7, which doesn't count, since the crystal absorbs at or near those wavelengths.", "Sunlight (AM1.5G) offers 13.2 mA/cm² above the band gap of 2.06 eV, of which a film 500 nm thick on a mirror, with no reflection at its front, absorbs 11.6. With only the radiative loss of a perfect absorber with that gap, a film's efficiency would be 18.7%.", "The remaining notes are on the crystal's structure and ground state.", "Another structure of this formula, one from the Materials Project in space group P3_1, lies 11 meV per atom below the crystal."]}, "run_times": {"this_property": ["HSE06 single point with band energies (22 atoms, 3×3×3 k-mesh, bands at 6 k-points, spin-polarised): 75 s on 16 vCPUs (Intel Xeon).", "r²SCAN+U single point with independent-particle optics (22 atoms, 5×5×5 k-mesh, 182 bands, k·p interpolation between the k-points, spin-polarised): 31 s on 16 vCPUs (AMD EPYC).", "r²SCAN+U single point with independent-particle optics (22 atoms, 5×5×5 k-mesh, 1 k-point for the optics, 49 empty bands, spin-polarised): 17 s on 16 vCPUs (AMD EPYC).", "Together these used 33 vCPU-minutes."]}}